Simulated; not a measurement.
{"material": "Al0.67Sc0.33N with La on 2.08% of the cation sites, stress-free", "series": ["Wurtzites with 1 La on cation sites, in a cell of 48 formula units, stress-free: the host changes", "Al0.67Sc0.33N with 1 X on cation sites, in a cell of 48 formula units, stress-free: the element X changes", "Al0.67Sc0.33N with n La on cation sites, in a cell of 48 formula units, stress-free: the number n changes"], "method": "Plane-wave PAW DFT in our DFT code, with static nuclei, in a neutral periodic cell of 48 formula units, Al31Sc16LaN48. Structures were searched with the learned potential PET-MAD, which also proposed the steps, and relaxed on r²SCAN+rVV10's forces at the k-point (¼, ¼, ¼). Values in r²SCAN, PBEsol and LDA are each relaxed again in that functional, on its own lattice, and HSE06's are single points on the r²SCAN+rVV10 structures. Energies, gaps and charges are taken on four k-points that include Γ, after a search for lower electronic states, which also tries spin in the main method, and in the others if the gap is narrow. A gap is between the last filled and the first empty level there, a defect's included. The smooth cutoff is centred at 570 eV, or 510 eV in HSE06. The cell's size and c/a are free, and it keeps its hexagonal or cubic shape. The cations are in one fixed quasi-random arrangement. Coordinations are Hoppe's effective ones, with their weighted bond lengths. The layered structure is the wurtzite's own cell, relaxed with each column's mean buckling held at zero, so it needn't be a minimum. Rock salt and zinc blende have a quasi-random arrangement of their own. Two cells' levels are lined up by the mean electrostatic potential at their N atoms. There is no vibrational, surface or interface energy.", "known_errors": ["The checks against measurements give mean differences, for r²SCAN+rVV10 unless another method is named. Our marks were set beforehand. A value's is in brackets, and changes between compositions or stresses have to be within 50% of their size, with 80% going the right way.", "The lattice constant a, against AlScN and GaScN films: 0.8% off on 13 values (mark 1%); the changes are 31% off; 9 of 9 go the right way. This met our marks.", "The ratio c/a, against AlScN, AlBN, GaScN and ZnMgO films: 0.9% off on 20 values (mark 1.5%); the changes are 33% off; 12 of 12 go the right way. This met our marks.", "The HSE06 gap, against AlScN, AlBN, AlYN and ZnMgO films: 12% off on 13 values (mark 10%); the changes are 39% off; 7 of 8 go the right way. This missed our marks.", "The dopant's share past which rock salt is lower than wurtzite, against where it first appears in films: 33% off on 4 values (mark 25%). This missed our marks. It's 49% against 35 to 40% in AlScN, 37% against 58% in ZnMgO, and 19% against 30% in AlCrN.", "Other dopants weren't checked, nor the effects of vacancies or strain.", "VASP's r²SCAN+rVV10 differs by 1% on 7 energies (of 339 meV per formula unit on average).", "In undoped crystals, on 33 energies (of 350 meV per formula unit on average), the differences from the RPA are 3% for r²SCAN+rVV10, 5% for r²SCAN, 9% for PBEsol, 6% for LDA and 4% for HSE06.", "A doped cell's stress-free phases are searched twice, the second time harder. So a lower form may remain.", "Another quasi-random arrangement of the dopants changed 36 energies between phases by 5% on average, and 27 meV per formula unit at most."], "energy_over_the_wurtzite_phase_meV_per_formula_unit": {"layered hexagonal (held flat)": {"r²SCAN+rVV10": 101.0, "r²SCAN": 110.8, "PBEsol": 65.3, "LDA": 58.2, "HSE06": 98.4, "methods_agree_on_the_sign": "yes"}, "rock salt": {"r²SCAN+rVV10": 158.8, "r²SCAN": 202.6, "PBEsol": 81.1, "LDA": 62.5, "HSE06": 166.3, "methods_agree_on_the_sign": "yes"}, "zinc blende": {"r²SCAN+rVV10": 114.0, "r²SCAN": 112.1, "PBEsol": 109.7, "LDA": 114.7, "HSE06": 116.9, "methods_agree_on_the_sign": "yes"}}, "lowest_of_these": {"r²SCAN+rVV10": "wurtzite", "r²SCAN": "wurtzite", "PBEsol": "wurtzite", "LDA": "wurtzite", "HSE06": "wurtzite"}, "changes": {"from": "AlN with Sc on 33.3% of the cation sites, stress-free", "the layered hexagonal (held flat) phase's energy over the wurtzite phase's, in meV per formula unit": {"r²SCAN+rVV10": 25.4, "r²SCAN": 24.5, "PBEsol": 24.6, "LDA": 27.2, "HSE06": 24.3, "methods_agree_on_the_sign": "yes"}, "the rock salt phase's energy over the wurtzite phase's, in meV per formula unit": {"r²SCAN+rVV10": 56.9, "r²SCAN": 55.2, "PBEsol": 54.7, "LDA": 59.2, "HSE06": 57.3, "methods_agree_on_the_sign": "yes"}, "the zinc blende phase's energy over the wurtzite phase's, in meV per formula unit": {"r²SCAN+rVV10": 10.4, "r²SCAN": 10.0, "PBEsol": 10.8, "LDA": 11.5, "HSE06": 10.0, "methods_agree_on_the_sign": "yes"}, "the wurtzite phase's gap, in eV": {"r²SCAN+rVV10": -0.12, "r²SCAN": -0.14, "PBEsol": -0.05, "LDA": -0.01, "HSE06": -0.15, "methods_agree_on_the_sign": "too close to tell"}, "the wurtzite phase's last filled and first empty levels, in eV": {"HSE06": [0.05, -0.1]}}, "phases": {"wurtzite": {"search": "PET-MAD relaxed 51 starts, of which 51 kept this phase, and r²SCAN+rVV10 refined 2.", "r²SCAN+rVV10": {"a_A": 3.279, "c_A": 5.015, "c_over_a": 1.529, "mean_u": 0.3959, "least_and_most_buckling_of_a_column_A": [0.28, 0.64], "volume_per_cation_site_A3": 23.34, "by_element": {"Al": {"coordination": 4.0, "bond_A": 1.912, "bader_charge_e": 2.49}, "Sc": {"coordination": 4.0, "bond_A": 2.079, "bader_charge_e": 1.88}, "La": {"coordination": 3.8, "bond_A": 2.311, "bader_charge_e": 1.77}, "N": {"coordination": 3.8, "bond_A": 1.954, "bader_charge_e": -2.27}}}, "r²SCAN": {"a_A": 3.281, "c_A": 5.032}, "PBEsol": {"a_A": 3.285, "c_A": 4.994}, "LDA": {"a_A": 3.262, "c_A": 4.939}, "gap_eV": {"r²SCAN+rVV10": 3.58, "r²SCAN": 3.61, "PBEsol": 3.14, "LDA": 3.13, "HSE06": 4.43}}, "layered hexagonal (held flat)": {"r²SCAN+rVV10": {"a_A": 3.452, "c_A": 4.31, "c_over_a": 1.249, "mean_u": 0.5, "least_and_most_buckling_of_a_column_A": [0.0, 0.0], "volume_per_cation_site_A3": 22.24, "by_element": {"Al": {"coordination": 4.5, "bond_A": 1.979, "bader_charge_e": 2.51}, "Sc": {"coordination": 4.8, "bond_A": 2.114, "bader_charge_e": 1.88}, "La": {"coordination": 4.9, "bond_A": 2.324, "bader_charge_e": 1.74}, "N": {"coordination": 4.5, "bond_A": 2.021, "bader_charge_e": -2.28}}}, "r²SCAN": {"a_A": 3.457, "c_A": 4.318}, "PBEsol": {"a_A": 3.457, "c_A": 4.297}, "LDA": {"a_A": 3.431, "c_A": 4.257}, "gap_eV": {"r²SCAN+rVV10": 1.71, "r²SCAN": 1.73, "PBEsol": 1.33, "LDA": 1.27, "HSE06": 2.5}, "last_filled_and_first_empty_levels'_shifts_from_the_wurtzite_phase_eV": {"HSE06": [1.25, -0.67]}}, "rock salt": {"search": "PET-MAD relaxed 51 starts, of which 51 kept this phase, and r²SCAN+rVV10 refined 2.", "r²SCAN+rVV10": {"a_A": 4.252, "volume_per_cation_site_A3": 19.22, "by_element": {"Al": {"coordination": 5.7, "bond_A": 2.067, "bader_charge_e": 2.52}, "Sc": {"coordination": 5.8, "bond_A": 2.172, "bader_charge_e": 1.89}, "La": {"coordination": 5.8, "bond_A": 2.324, "bader_charge_e": 1.73}, "N": {"coordination": 5.6, "bond_A": 2.1, "bader_charge_e": -2.29}}}, "r²SCAN": {"a_A": 4.259}, "PBEsol": {"a_A": 4.249}, "LDA": {"a_A": 4.214}, "gap_eV": {"r²SCAN+rVV10": 1.47, "r²SCAN": 1.52, "PBEsol": 1.04, "LDA": 0.96, "HSE06": 2.31}, "last_filled_and_first_empty_levels'_shifts_from_the_wurtzite_phase_eV": {"HSE06": [1.25, -0.86]}}, "zinc blende": {"search": "PET-MAD relaxed 51 starts, of which 51 kept this phase, and r²SCAN+rVV10 refined 2.", "r²SCAN+rVV10": {"a_A": 4.555, "volume_per_cation_site_A3": 23.63, "by_element": {"Al": {"coordination": 4.0, "bond_A": 1.914, "bader_charge_e": 2.48}, "Sc": {"coordination": 4.0, "bond_A": 2.075, "bader_charge_e": 1.86}, "La": {"coordination": 4.0, "bond_A": 2.305, "bader_charge_e": 1.75}, "N": {"coordination": 3.8, "bond_A": 1.956, "bader_charge_e": -2.26}}}, "r²SCAN": {"a_A": 4.562}, "PBEsol": {"a_A": 4.556}, "LDA": {"a_A": 4.519}, "gap_eV": {"r²SCAN+rVV10": 2.8, "r²SCAN": 2.83, "PBEsol": 2.38, "LDA": 2.37, "HSE06": 3.58}, "last_filled_and_first_empty_levels'_shifts_from_the_wurtzite_phase_eV": {"HSE06": [0.31, -0.54]}}}, "r²SCAN+rVV10_structure_of_the_wurtzite_phase": {"cell_A": [[9.836, 0.0, 0.0], [0.0, 11.358, 0.0], [0.0, 0.0, 10.03]], "fractional_positions": {"Al": "0.9981 0.0128 0.0028; 0.1676 0.2418 0.0002; 0.9968 0.1598 0.2516; 0.9936 0.0058 0.5017; 0.1538 0.2532 0.5030; 0.9949 0.1697 0.7523; 0.1677 0.4083 0.7567; 0.1614 0.9292 0.2533; 0.9926 0.4904 0.5268; 0.9944 0.6655 0.7417; 0.1607 0.9279 0.7538; 0.3349 0.1703 0.2625; 0.5065 0.4110 0.2589; 0.5108 0.2501 0.4995; 0.3399 0.4938 0.0083; 0.5019 0.7475 0.9977; 0.5088 0.9217 0.2597; 0.5137 0.7509 0.5042; 0.5047 0.9120 0.7441; 0.8309 0.2446 0.9993; 0.6672 0.1626 0.2589; 0.6733 0.9990 0.5040; 0.8333 0.2482 0.5051; 0.6734 0.1635 0.7472; 0.8269 0.4092 0.7538; 0.6592 0.4970 0.9991; 0.8299 0.9263 0.2557; 0.6786 0.5027 0.5050; 0.8269 0.7534 0.5237; 0.6692 0.6663 0.7543; 0.8380 0.9269 0.7490", "Sc": "0.1629 0.4021 0.2392; 0.9966 0.4884 0.9724; 0.1647 0.7594 0.9783; 0.1658 0.7579 0.5187; 0.3346 0.9984 0.0079; 0.5022 0.2529 0.0007; 0.3357 0.9995 0.4815; 0.3315 0.1636 0.7344; 0.5057 0.4168 0.7387; 0.3388 0.6760 0.2353; 0.3309 0.4964 0.4848; 0.3405 0.6639 0.7521; 0.6682 0.9994 0.9965; 0.8268 0.4038 0.2463; 0.8281 0.7590 0.9765; 0.6626 0.6717 0.2421", "La": "0.9950 0.6694 0.2606", "N": "0.9955 0.0019 0.1949; 0.1665 0.2252 0.1911; 0.9944 0.1673 0.4427; 0.1434 0.4132 0.4482; 0.9993 0.0077 0.6905; 0.1488 0.2531 0.6913; 0.9987 0.1744 0.9431; 0.1867 0.4034 0.9497; 0.9939 0.4827 0.1759; 0.1766 0.7774 0.1865; 0.9876 0.6583 0.5072; 0.1467 0.9247 0.4403; 0.9982 0.4903 0.7212; 0.1592 0.7600 0.7268; 0.9960 0.6639 0.9383; 0.1542 0.9391 0.9395; 0.3390 0.0053 0.2285; 0.5023 0.2468 0.2133; 0.3310 0.1868 0.4557; 0.5214 0.4132 0.4517; 0.3339 0.9832 0.6917; 0.5164 0.2413 0.6886; 0.3282 0.1677 0.9420; 0.4982 0.4251 0.9442; 0.3453 0.4898 0.2056; 0.5027 0.7718 0.1843; 0.3456 0.6786 0.4527; 0.5211 0.9102 0.4471; 0.3187 0.4916 0.6907; 0.5175 0.7512 0.6916; 0.3433 0.6564 0.9636; 0.4993 0.9022 0.9318; 0.6654 0.0051 0.2070; 0.8307 0.2290 0.1896; 0.6719 0.1634 0.4488; 0.8351 0.4134 0.4588; 0.6697 0.9999 0.6954; 0.8330 0.2476 0.6941; 0.6748 0.1694 0.9346; 0.8096 0.4037 0.9428; 0.6547 0.4937 0.1884; 0.8179 0.7765 0.1821; 0.6760 0.6669 0.4534; 0.8357 0.9151 0.4507; 0.6845 0.5090 0.6930; 0.8288 0.7585 0.7152; 0.6536 0.6570 0.9440; 0.8481 0.9356 0.9334"}}, "run_times": ["one phase's search with PET-MAD, and its r²SCAN+rVV10 relaxations in our DFT code, 6 runs (96 atoms): 122 to 259 s each on 8 vCPUs (AMD EPYC).", "one route's r²SCAN+rVV10 relaxations and elastic bands in our DFT code, with starts and steps from PET-MAD (96 atoms): 757 s on 8 vCPUs (AMD EPYC).", "r²SCAN+rVV10 single points in our DFT code, with a search for lower electronic states and Bader charges (96 atoms): 400 s on 16 vCPUs (AMD EPYC).", "the phases, bands and saddle relaxed again in r²SCAN, in our DFT code, with steps from PET-MAD (96 atoms): 545 s on 8 vCPUs (AMD EPYC).", "r²SCAN single points in our DFT code, with a search for lower electronic states (96 atoms): 122 s on 16 vCPUs (AMD EPYC).", "the phases, bands and saddle relaxed again in PBEsol, in our DFT code, with steps from PET-MAD (96 atoms): 371 s on 8 vCPUs (AMD EPYC).", "PBEsol single points in our DFT code, with a search for lower electronic states (96 atoms): 41 s on 16 vCPUs (AMD EPYC).", "the phases, bands and saddle relaxed again in LDA, in our DFT code, with steps from PET-MAD (96 atoms): 389 s on 8 vCPUs (AMD EPYC).", "LDA single points in our DFT code, with a search for lower electronic states (96 atoms): 40 s on 16 vCPUs (AMD EPYC).", "HSE06 single points in our DFT code, with a search for lower electronic states (96 atoms): 36 s on one H200."]}